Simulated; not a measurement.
{"film": "CoSi2", "face": "CoSi₂(110)", "precursor": "Co2(CO)8", "co_reactants": ["SiH3N(CH3)2"], "about": "A calculated cycle of thermal atomic layer deposition (ALD), in growth on one face of the film itself, so it says nothing of nucleation on another material. Its values are calculated, and use a measurement only where they say so. The precursor and the process may never have been tried, and volatility wasn't calculated. * marks an adsorbed species, (g) a gas and (s) a solid. Formulas show which atoms are joined, and no multiple bonds.", "caveat": "In rev-vdW-DF2's tests of this slab with Cl, CO and an adatom, a finer k-mesh than the energies' moved an energy of adsorption by up to 0.03 eV (1.8%), a wider cell (where the site was the same) by 0.02 eV (1.3%), and more held layers by 0.03 eV (1.8%), where the percentages are of those energies' mean size.", "series": ["Thermal ALD on CoSi₂(110) with SiH3N(CH3)2, in which the metal's precursor changes", "Thermal ALD on CoSi₂(110) from Co2(CO)8, in which the co-reactant changes", "Thermal ALD from Co2(CO)8 and SiH3N(CH3)2, in which the film or its face changes"], "conditions": "Co2(CO)8 at 10 Pa for 2 s, then SiH3N(CH3)2 at 100 Pa for 10 s, each followed by 5 s in vacuum. Single Co(CO)4 units are in equilibrium with larger molecules, which are taken to land as such units with no barrier.", "method": {"slab": "The slab was cut from the crystal at rev-vdW-DF2's lattice (a = 5.349 Å), and is 7.6 Å thick, with its lowest 60% of atoms held and Co and Si outermost. In rev-vdW-DF2 its surface energy is 16% above that of the lowest face that was tried, (111), at chemical potentials midway between those of the film's equilibria with its two neighbouring solids.", "dft": "Plane-wave PAW DFT in our DFT code. Each adsorbed fragment and each step was calculated alone on a slab about 11 to 14 Å wide. Learned potentials proposed poses and paths, and rev-vdW-DF2 gave the structures and the adsorbates' harmonic vibrations. r²SCAN+rVV10, optB88-vdW and RPBE are single points on those. optB88-vdW is close kin to rev-vdW-DF2, so their agreement shows little. RPBE has no dispersion, and can leave a molecule unbound on those structures, which acts as a false barrier to its landing, so its kinetics means little for bulky precursors.", "network": "The steps were listed by rule: the loss of each ligand, the scissions of small fragments, chosen transfers of H and of ligands, and the ways to volatile products. A step outside that list may be faster. A metal complex or silane that any of our cycles doses is taken only in the pose in which it lands, even where a step makes it on the face. Some have a form that is lower by 0.2 to about 2 eV, so such a step can be far too slow. A larger ligand breaks down only by the one or two routes that a rough search with the learned potential PET-MAD found easiest, and takes H in one order. That choice matters: for one Ru precursor, adding other cycles' carbon fragments cut the growth 7 to 600 times, and the precursor's own deposition thousands of times.", "rates": "Harmonic transition-state theory, on the adsorbates' own modes less a saddle's lowest, with those under 50 cm⁻¹ raised to that, and ideal gases with their full entropy. There's no tunnelling, and equivalent paths count once. Diffusion and a molecule's landing in its adsorbed state are assumed to have no barrier. An atom joins or leaves a solid, with no barrier, as a bare adatom. On a flat face a lone one usually lies well above the solid, so the last ligand may leave more easily at a real step or island. A metal atom can also do so with one of the face's O, as at a kink, and in a further run with one halogen. Either can give etching, which may or may not be real. Where DFT's layers of a compound film's own elements, or of Al or Zn, gather into islands, atoms also pass straight between those and the solids, which can speed etching as well as growth, though a step's values are a lone adatom's. Other atoms first have to leave theirs.", "simulation": "Our own mean-field rate equations, with 15 sites a nm² and nothing fitted to measurements, ran from the clean face for up to 100 cycles. Residues can go on building up for thousands, so even a growth that isn't marked as still changing may later fall, or stop. By-products never return, one with a metal, Si or B but no C or H leaves no faster than its vapour pressure in that functional allows (where it isn't also a reactant, and the calculated solids and 100 Pa of O2 can make it up; RPBE's is often many powers of ten above the others', and can give false etching), and the face keeps its structure. In a cycle, residues stay on top and block the face, and a solid that their chemical potentials favour is only noted. The precursor was also run by itself, on the steps that all its cycles on this face share, and once more with its metal's carbides, nitrides, oxides and phosphides free to grow and one atomic layer of the film within reach. Any carbon of its own can also become graphite, with no barrier, in a third such run, and in no other. In those three its own O, and its N except on a nitride, are crowded as its other fragments are. No other solid has a surface of its own, so the model can miss the growth of an oxide that ends a real window. The cycles ended sooner only where they repeated exactly, or were very slow to integrate. Any others are marked as still changing if their deposit varied by over 5% plus 0.005 atoms a nm² in the last 30, unless they swing. A swing's mean can depend on the time steps. The metal and each calculated compound of the film's two elements can grow, with no barrier to nucleation or to mixing, though a bare metal atom reaches a compound only through its pure solid, and one atomic layer of the earlier film can react in each cycle, or in the whole of a reactant's run by itself. Many windows rest on that depth. Si or B that nothing takes up stays adsorbed, so its dose limits itself by assumption. Bare foreign adatoms that are under 1e-20 a site name no solid, unless the face also holds islands of them, or bare carbon chains.", "crowding": "A fragment's binding weakens as in DFT's layers of it, or of one with the same two or more atoms other than H, and steeply beyond the densest, which a small cell can make too sharp for a large ligand. Any other, and NH3, is raised by the layer's spreading pressure times its van der Waals footprint, and if it's volatile by at most its binding. Any attraction in DFT's layers is left out, unless single atoms gather into islands. A gas with a calculated vapour pressure counts as volatile above 1e-4 Pa, a sharp switch that can itself start or stop the growth. Only this cycle's own layers lend their curves, so another cycle on this face may crowd the same fragment differently. A molecule that may lie on top of the layer takes almost no room, so one that evaporates slowly can pile up past a layer. A metal complex's saddle is raised as its reactants are, and any other by the mean of its two sides. There are no hydrogen bonds between unlike species, so NH3 and H2O are hindered too much. In 5678 of our rev-vdW-DF2 calculations of a fragment or a saddle in a layer of another, made after this rule was chosen, the mean rise was 0.52 eV, and 0.80 eV by this rule, whose mean error was 0.50 eV (77% of the rises' mean size). 40% of those layers were of O, CO, Cl or F, and 75% on pure metals. A full layer can jam, since a step's products need their whole size in it, which can give a false lack of growth. Growth can be very sensitive to those sizes: making one residue 7% smaller cut one cycle's a hundredfold, and giving fragments that differ only in H their own sizes, in place of one, moved some onsets by over 200 K, in several functionals alike. The model also assumes that H crowds only H, that bare metal atoms crowd only each other, that a co-reactant's own O, N, halogen, Si, B, Al or Zn species crowd only each other (but for O beside a halide or oxide precursor), and that all the rest crowd each other. In DFT's layers those groups do crowd each other. The assumption stands in for a real layer's defects and for reactions on top of it, so the groups' amounts can add up to more than a real face holds. One further run has a single group. Where a layer was calculated in two cells, and its lone fragment binds more strongly in the wider one than in the narrower, that gain is left out, as is any smaller repulsion."}, "checks_against_measurements": ["This model missed our pass mark against published processes (70% of each outcome right, and temperatures within 50 K, better than guessing their median and 75% in order). So did an earlier version, whose cases guided its changes. It ran at its own doses, on flat faces, and is fitted to no case, but wasn't built blind to any. Growth counted, self-limited or not, at any temperature that the paper tried, unless one foreign solid stayed favoured. The figures are rev-vdW-DF2's. Its new cases are too few for a pass. Of 6 processes that grew the metal, it grew it in 3, but all of those are just old cases with one more dose. In 6 that grew an oxide or a nitride, it grew no metal, but nothing else either. For 7 precursors, its temperatures of decomposition were a mean 219 K from the published ones (42% of the absolute temperature; +162 K with its sign), or 120 K (23%; +40 K) if their carbon can become graphite, against 85 K for guessing their median. Many of the published ones are only upper bounds, and one is disputed. On the old cases, which are no test of the changes, it grew the metal in 19 of the 24 that did (RPBE in 4, and rev-vdW-DF2 in 2 if every adsorbate crowds every other), and wrongly in 3 of the 11 that didn't. It was off by 78 K (16%; +58 K) in 18 lowest reported temperatures of growth, against 47 K for guessing, and by 267 K (50%; +255 K) in 8 of decomposition, or 126 K (24%; +37 K) with graphite, against 86 K. Temperatures outside 50 to 650 °C count as those ends, and without graphite 9 of the 15 precursors didn't decompose below 650 °C. Most of the processes that grew the metal burn the ligands of Ru, Rh or Ir, and none confirms the model's growth from a chloride, or of a silicide or an aluminide.", "The model also missed our pass mark on published processes for Co, Cu, Ni, Pt, W and four nitrides, with no silicide or aluminide among them. They were listed beforehand, but the model was then changed after runs on closely related cycles, and a few weren't calculated. In rev-vdW-DF2 it grew the metal in 13 of 15 that did (7 if every adsorbate crowds every other, and 4 in RPBE), though two of those were only a Cu precursor's own decomposition. The count stayed at 13 until more of nitrogen's steps were added, which made it 14, but that came after these results had been seen, so the gain is no test. It grew the metal in just 2 of 12 more that had been set aside as poorer tests. It grew a conducting nitride in 2 of 10 that did, and only from 450 °C. Of 28 that gave an oxide, another nitride or nothing, it wrongly grew the conductor in 11 (4 with that crowding), and nothing in 14. With O₂ or O₃ as the only co-reactant, all 12 processes of Co, Cu, Ni and W really gave oxides, but it gave the metal in 7. It was off by a mean 122 K (23% of the absolute temperature; +89 K with its sign) in 11 lowest reported temperatures of growth, most of all on the nitrides, against 79 K for guessing their median. In 11 temperatures of decomposition, many only bounds and none on Cu or Ni, it was off by 264 K (51%; +264 K), or 135 K (26%; +84 K) with graphite, against 66 K. Those figures count as 650 °C the 2 that didn't grow below that, and the 7 that didn't decompose (1 with graphite).", "Against the tabulated enthalpies of 26 whole reactions of 12 precursors (halides, carbonyls and RuO₄), for each molecule of precursor, the mean absolute error was 1.57 eV (47% of the mean size) in rev-vdW-DF2, 1.59 (47%) in r²SCAN+rVV10, 1.94 (57%) in optB88-vdW and 1.76 (52%) in RPBE. Every one was too far uphill in every method, so the methods' spread doesn't show this error. VASP repeated three of them in all but RPBE, and was a further 0.05 to 0.36 eV uphill (2% to 13% of the error). In rev-vdW-DF2, 93 differences between them of over 0.3 eV (5.1 on average) were 15% off, and 95% had the right sign. So rev-vdW-DF2 missed our pass mark (0.5 eV and 15%). For 3 that burn two precursors' ligands, the mean absolute error was 5.53 eV (8.9% of the mean size) in rev-vdW-DF2, 4.46 (7.1%) in r²SCAN+rVV10, 5.67 (9.1%) in optB88-vdW and 4.88 (7.8%) in RPBE. So rev-vdW-DF2 missed our pass mark (the same).", "Against 15 barriers of small molecules on Ru, Rh, Ir and NiAl, derived from measurements (three are those of functionals that match molecular beams, one of them RPBE), the mean absolute error was 0.41 eV (46% of the mean size) in rev-vdW-DF2, 0.50 (55%) in r²SCAN+rVV10, 0.35 (39%) in optB88-vdW and 0.16 (18%) in RPBE. On average rev-vdW-DF2 put the 7 from the gas 0.56 eV (77%) too low, the 5 splittings on the surface 0.29 eV (31%) too low and the 3 recombinations 0.28 eV (22%) too high. In rev-vdW-DF2, 29 differences between them of over 0.2 eV (0.87 on average) were 58% off, and 86% had the right sign. So rev-vdW-DF2 missed our pass mark (0.2 eV and 25%, with differences under 50% off and 85% right in sign). RPBE met it. Trends between faces are barely tested. No measured case had a halogen, a precursor or a large ligand, or was on Mo or a silicide.", "Against 9 binding energies of H, O and small molecules on Ru, Rh and Ir, derived from measurements, the mean absolute error was 0.33 eV (29% of the mean size) in rev-vdW-DF2, 0.49 (43%) in r²SCAN+rVV10, 0.33 (29%) in optB88-vdW and 0.29 (25%) in RPBE. In rev-vdW-DF2, all of them were too strong. RPBE's error is mostly that of NH₃ and two alkanes, which it binds too weakly or not at all. In rev-vdW-DF2, 7 differences between them of over 0.2 eV (0.61 on average) were 25% off, and 100% had the right sign. So rev-vdW-DF2 missed our pass mark (0.2 eV and 25%, with differences under 50% off and 85% right in sign). Trends between faces are barely tested. No measured case had a halogen, a precursor or a large ligand, or was on Mo or a compound."], "this_network": {"fragments": 67, "steps": {"with a saddle": 108, "with no saddle on their lowest proposed path": 1, "dropped, since a fragment of theirs falls apart by itself": 1}, "layers": 20}, "how_steps_are_given": "Each functional's list is the reaction energy and the barrier (electronic, in eV), and log10 of the rate constant per second at 200, 300 and 400 °C. All are for the bare face, and count from reactants that lie apart, so crowding changes them. A rate is the constant times each reactant's coverage, and a landing's is for one site at its dose's pressure. The bonds and the prefactor are rev-vdW-DF2's, and the prefactor goes with the electronic barrier at 300 °C. The lists of fastest steps rank only scissions, chosen transfers and desorption, and not additions or most other reverse steps, which may be faster.", "cycle": {"simulation": "rev-vdW-DF2's at 150 °C", "outcome": "self-limited growth, with solid C favoured; a dose converts or removes nearly all of the main solid within reach, so the amounts may depend on that assumed depth", "its last cycle's balance for each Co atom, to two figures, without traces but with side reactions, which an endless supply of gas can make huge": "Co(CO)4(g) + 1.8 SiH3N(CH3)2(g) → 0.79 CoSi2(s) + 0.21 CoSi(s) + 1.8 CH3NCH2(g) + 4 CO(g) + 3.6 H2(g)", "route": "One closed route along that cycle's net flows, for one unit of CoSi2. Others run beside it, so its net reaction needn't be the balance.", "net": {"reaction": "Co(CO)4(g) + 2 SiH3N(CH3)2(g) → CoSi2(s) + 2 CH3NCH2(g) + 4 CO(g) + 4 H2(g)", "electronic energy, and free energy at 200, 300 and 400 °C with each gas at 1 bar, in eV": {"rev-vdW-DF2": [3.54, -1.25, -2.11, -2.97], "r²SCAN+rVV10": [4.1, -0.69, -1.55, -2.41], "optB88-vdW": [3.78, -1.01, -1.87, -2.73], "RPBE": [3.32, -1.47, -2.33, -3.19]}, "agreement": "The functionals agree on the sign at 300 °C, where they differ by up to 0.78 eV, or 40% of its mean size.", "by_other_methods": {"about": "Enthalpy at 298 K, partly from measurement. The gases and the solid's free atoms are in each method, in Gaussians, with rev-vdW-DF2's vibrations. The atoms condense by their elements' measured enthalpies of sublimation (CRC Handbook, 2000), and a compound forms from its elements in rev-vdW-DF2. It has no spin–orbit coupling, whose lowering of a heavy atom would put deposition further downhill. No rate or simulation uses it. Against the tabulated enthalpies of 12 reductions of gaseous halides and oxides by H₂, the mean absolute error was 0.46 eV (20% of the mean size) in ωB97M-V, 0.55 (23%) in ωB97M(2) and 0.35 (15%) in CCSD(T). So ωB97M-V missed our pass mark (0.5 eV and 15%). On the 26 reactions by which the slabs' methods were checked, the mean absolute error was 0.72 eV (21% of the mean size) in ωB97M-V, 0.85 (25%) in ωB97M(2) and 0.32 (9.4%) in CCSD(T). On the 3 that burn ligands, the mean absolute error was 1.68 eV (2.7% of the mean size) in ωB97M-V, 1.68 (2.7%) in ωB97M(2) and 0.32 (2.1%) in CCSD(T) (on the 1 that gave a value). No scored case had Rh or Ir. The double hybrid ωB97M(2) can break down on Ni and Co complexes: it gives 4.0 eV for Ni(CO)4 → Ni + 4 CO, over twice CCSD(T)'s 1.9. No scored case had Co.", "enthalpy_at_25_°C_eV": {"ωB97M-V": 1.16, "ωB97M(2)": 4.01}}}, "doses": [{"dose": "Co2(CO)8", "sum": "CoSi2(s) + Co(CO)4(g) → 2 CoSi(s) + 4 CO(g)", "steps": [{"step": "Co(CO)4(g) → Co(CO)4*", "rev-vdW-DF2": [-1.82, 0.0, 2.8, 3.7, 3.7], "r²SCAN+rVV10": [-2.02, 0.0, 3.7, 3.7, 3.7], "optB88-vdW": [-1.77, 0.0, 3.1, 3.7, 3.7], "RPBE": [-0.4, 0.0, 1.3, 0.7, 0.4]}, {"step": "Co(CO)4* → Co(CO)3* + CO*", "rev-vdW-DF2": [-2.02, 0.0, 13.0, 13.1, 13.1], "r²SCAN+rVV10": [-2.07, 0.0, 13.0, 13.1, 13.1], "optB88-vdW": [-2.01, 0.0, 13.0, 13.1, 13.1], "RPBE": [-2.28, 0.0, 13.0, 13.1, 13.1], "bonds_at_the_saddle": "Co–C 3.75 Å", "log10_prefactor": 13.1}, {"step": "Co(CO)3* → Co(CO)2* + CO*", "rev-vdW-DF2": [-0.3, 0.31, 9.8, 10.4, 10.8], "r²SCAN+rVV10": [-0.3, 0.44, 8.4, 9.2, 9.7], "optB88-vdW": [-0.36, 0.28, 10.1, 10.6, 10.9], "RPBE": [-0.39, 0.3, 9.9, 10.4, 10.8], "bonds_at_the_saddle": "Co–C 2.16 Å", "log10_prefactor": 13.1}, {"step": "Co(CO)2* → Co(CO)* + CO*", "note": "Its lowest proposed path had no saddle. Any further barrier is the height of a pose on that path over the lowest one.", "rev-vdW-DF2": [-1.37, 0.12, 12.2, 12.5, 12.7], "r²SCAN+rVV10": [-1.51, 0.19, 11.4, 11.8, 12.1], "optB88-vdW": [-1.23, 0.22, 11.1, 11.6, 11.9], "RPBE": [-1.32, 0.22, 11.1, 11.6, 12.0], "log10_prefactor": 13.5}, {"step": "Co(CO)* → Co* + CO*", "rev-vdW-DF2": [-0.18, 0.56, 6.8, 7.8, 8.5], "r²SCAN+rVV10": [-0.1, 0.66, 5.8, 7.0, 7.8], "optB88-vdW": [-0.23, 0.59, 6.5, 7.6, 8.3], "RPBE": [-0.23, 0.62, 6.2, 7.3, 8.1], "bonds_at_the_saddle": "Co–C 2.11 Å", "log10_prefactor": 12.7}, {"step": "CO* → CO(g)", "times": "4", "rev-vdW-DF2": [1.72, 1.72, -1.8, 1.2, 3.3], "r²SCAN+rVV10": [1.85, 1.85, -3.2, 0.1, 2.4], "optB88-vdW": [1.71, 1.71, -1.7, 1.3, 3.4], "RPBE": [1.39, 1.39, 1.7, 4.1, 5.8], "log10_prefactor": 16.3}, {"step": "Co* → Co(s)", "reaction_energy_eV": {"rev-vdW-DF2": 1.18, "r²SCAN+rVV10": 1.08, "optB88-vdW": 1.07, "RPBE": 1.26}}, {"step": "CoSi2(s) → CoSi(s) + Si*", "times": "2", "reaction_energy_eV": {"rev-vdW-DF2": 0.18, "r²SCAN+rVV10": 0.16, "optB88-vdW": 0.19, "RPBE": 0.08}}, {"step": "1/2 Co(s) + Si* → 1/2 CoSi2(s)", "times": "2", "reaction_energy_eV": {"rev-vdW-DF2": -0.68, "r²SCAN+rVV10": -0.55, "optB88-vdW": -0.61, "RPBE": -0.56}}]}, {"dose": "SiH3N(CH3)2", "sum": "2 CoSi(s) + 2 SiH3N(CH3)2(g) → 2 CoSi2(s) + 2 CH3NCH2(g) + 4 H2(g)", "steps": [{"step": "SiH3N(CH3)2(g) → SiH3N(CH3)2*", "times": "2", "rev-vdW-DF2": [-0.93, 0.0, 5.0, 4.9, 4.9], "r²SCAN+rVV10": [-1.09, 0.0, 5.0, 4.9, 4.9], "optB88-vdW": [-0.97, 0.0, 5.0, 4.9, 4.9], "RPBE": [0.11, 0.11, -2.1, -1.7, -1.3]}, {"step": "SiH3N(CH3)2* → SiH2N(CH3)2* + H*, with no saddle by assumption", "times": "2", "note": "Many starts of SiH3N(CH3)2* fell apart as they relaxed on the learned potential PET-MAD, so the simulation lets it split and rejoin with no saddle, beside any path that has one. DFT didn't test that.", "reaction_energy_eV": {"rev-vdW-DF2": -0.78, "r²SCAN+rVV10": -0.95, "optB88-vdW": -0.68, "RPBE": -0.63}}, {"step": "SiH2N(CH3)2* → SiHN(CH3)2* + H*", "times": "2", "rev-vdW-DF2": [0.04, 0.11, 13.0, 13.1, 13.1], "r²SCAN+rVV10": [-0.06, 0.08, 13.0, 13.1, 13.1], "optB88-vdW": [0.09, 0.15, 13.0, 13.1, 13.1], "RPBE": [-0.33, 0.0, 13.0, 13.1, 13.1], "bonds_at_the_saddle": "Si–H 2.18 Å", "log10_prefactor": 14.0}, {"step": "SiHN(CH3)2* → SiN(CH3)2* + H*", "times": "2", "rev-vdW-DF2": [-0.36, 0.18, 11.6, 11.8, 12.0], "r²SCAN+rVV10": [-0.58, 0.03, 13.0, 13.1, 13.1], "optB88-vdW": [-0.2, 0.25, 10.8, 11.2, 11.5], "RPBE": [-0.34, 0.08, 12.7, 12.8, 12.8], "bonds_at_the_saddle": "Si–H 2.28 Å", "log10_prefactor": 13.5}, {"step": "SiN(CH3)2* → N(CH3)2* + Si*", "times": "2", "rev-vdW-DF2": [0.08, 1.02, 0.7, 2.6, 3.9], "r²SCAN+rVV10": [0.09, 1.17, -0.9, 1.3, 2.8], "optB88-vdW": [-0.02, 0.94, 1.5, 3.3, 4.5], "RPBE": [0.49, 1.4, -3.3, -0.7, 1.1], "bonds_at_the_saddle": "N–Si 2.41 Å", "log10_prefactor": 11.6}, {"step": "N(CH3)2* → CH3NCH2* + H*", "times": "2", "rev-vdW-DF2": [0.29, 1.18, 1.3, 3.3, 4.7], "r²SCAN+rVV10": [0.25, 1.14, 1.8, 3.7, 5.0], "optB88-vdW": [0.23, 1.27, 0.3, 2.5, 4.0], "RPBE": [0.12, 1.19, 1.3, 3.2, 4.6], "bonds_at_the_saddle": "C–H 1.58 Å", "log10_prefactor": 13.7}, {"step": "CH3NCH2* → CH3NCH2(g)", "times": "2", "rev-vdW-DF2": [1.89, 1.89, -1.8, 1.5, 3.9], "r²SCAN+rVV10": [2.09, 2.09, -3.9, -0.2, 2.4], "optB88-vdW": [1.98, 1.98, -2.7, 0.8, 3.2], "RPBE": [1.13, 1.13, 6.4, 8.3, 9.6], "log10_prefactor": 18.2}, {"step": "CoSi(s) + Si* → CoSi2(s)", "times": "2", "reaction_energy_eV": {"rev-vdW-DF2": -0.18, "r²SCAN+rVV10": -0.16, "optB88-vdW": -0.19, "RPBE": -0.08}}, {"step": "2 H* → H2*", "times": "4", "rev-vdW-DF2": [0.13, 0.34, 10.7, 11.4, 11.8], "r²SCAN+rVV10": [0.29, 0.49, 9.2, 10.1, 10.7], "optB88-vdW": [0.09, 0.34, 10.7, 11.4, 11.8], "RPBE": [0.07, 0.31, 11.1, 11.7, 12.1], "bonds_at_the_saddle": "H–H 1.38 Å", "log10_prefactor": 14.4}, {"step": "H2* → H2(g)", "times": "4", "rev-vdW-DF2": [0.39, 0.39, 11.3, 11.8, 12.2], "r²SCAN+rVV10": [0.52, 0.52, 9.9, 10.7, 11.2], "optB88-vdW": [0.36, 0.36, 11.6, 12.1, 12.4], "RPBE": [0.22, 0.22, 13.0, 13.1, 13.1], "log10_prefactor": 15.3}]}]}, "competing_reactions": {"fastest_steps_of_each_reactant_and_ligand": {"Co(CO)4*": [{"step": "Co(CO)4* → Co(CO)3* + CO*", "values": "as above"}, {"step": "Co(CO)4* → Co(CO)4(g)", "rev-vdW-DF2": [1.82, 1.82, 0.3, 3.6, 5.8], "r²SCAN+rVV10": [2.02, 2.02, -1.8, 1.8, 4.3], "optB88-vdW": [1.77, 1.77, 0.9, 4.0, 6.2], "RPBE": [0.4, 0.4, 13.0, 13.1, 13.1], "log10_prefactor": 19.6}], "SiH3N(CH3)2*": [{"step": "SiH3N(CH3)2* → SiH2N(CH3)2* + H*, with no saddle by assumption", "values": "as above"}, {"step": "SiH3N(CH3)2* → SiH2N(CH3)2* + H*", "note": "Its top is the highest of several saddles.", "rev-vdW-DF2": [-0.78, 0.11, 11.1, 11.3, 11.4], "r²SCAN+rVV10": [-0.95, 0.19, 10.2, 10.5, 10.8], "optB88-vdW": [-0.68, 0.08, 11.4, 11.5, 11.6], "RPBE": [-0.63, 0.07, 11.6, 11.7, 11.7], "bonds_at_the_saddle": "Si–H 1.52 Å", "log10_prefactor": 12.3}, {"step": "SiH3N(CH3)2* → SiH3N(CH3)2(g)", "rev-vdW-DF2": [0.93, 0.93, 9.0, 10.5, 11.5], "r²SCAN+rVV10": [1.09, 1.09, 7.3, 9.1, 10.3], "optB88-vdW": [0.97, 0.97, 8.5, 10.1, 11.2], "RPBE": [-0.11, 0.0, 13.0, 13.1, 13.1], "log10_prefactor": 18.7}], "CO*": [{"step": "CO* → CO(g)", "values": "as above"}, {"step": "CO* → C* + O*", "rev-vdW-DF2": [-0.12, 2.06, -9.5, -5.8, -3.2], "r²SCAN+rVV10": [-0.36, 2.14, -10.3, -6.5, -3.8], "optB88-vdW": [-0.15, 2.07, -9.5, -5.8, -3.2], "RPBE": [0.16, 2.39, -13.0, -8.6, -5.6], "bonds_at_the_saddle": "C–O 1.78 Å", "log10_prefactor": 12.4}]}, "the_precursor_alone": {"about": "One dose and purge of the precursor on the clean face at 400 °C, in rev-vdW-DF2's simulation.", "gases_given_off_less_taken_up_per_nm2": {"CO(g)": 320, "Co(CO)4(g)": -82}, "left_on_each_nm2": {"Co(CO)*": 5.5, "Co*": 5.0}, "one_of_its_routes": "Co(CO)4(g) → Co(s) + 4 CO(g)", "steps": [{"step": "Co(CO)4(g) → Co(CO)4*", "values": "as above"}, {"step": "Co(CO)4* → Co(CO)3* + CO*", "values": "as above"}, {"step": "Co(CO)3* → Co(CO)2* + CO*", "values": "as above"}, {"step": "Co(CO)2* → Co(CO)* + CO*", "values": "as above"}, {"step": "Co(CO)* → Co* + CO*", "values": "as above"}, {"step": "CO* → CO(g)", "times": "4", "values": "as above"}, {"step": "Co* → Co(s)", "values": "as above"}]}, "by_thermodynamics": {"about": "Each reactant's most favourable overall reaction by itself or with the film, whatever its rate, among the calculated solids and this network's gases, by rev-vdW-DF2's free energy at 300 °C.", "Co2(CO)8": {"reaction": "7 CoSi2(s) + Co(CO)4(g) → 8 CoSi(s) + 2 SiO2(s) + 4 SiC(s)", "electronic energy, and free energy at 200, 300 and 400 °C with each gas at 1 bar, in eV": {"rev-vdW-DF2": [-14.39, -12.35, -11.95, -11.54], "r²SCAN+rVV10": [-15.42, -13.38, -12.98, -12.57], "optB88-vdW": [-14.68, -12.64, -12.24, -11.83], "RPBE": [-11.24, -9.2, -8.8, -8.38]}, "agreement": "The functionals agree on the sign at 300 °C, where they differ by up to 4.18 eV, or 36% of its mean size."}, "SiH3N(CH3)2": {"reaction": "7/4 CoSi2(s) + SiH3N(CH3)2(g) → 1/4 Si3N4(s) + 7/4 CoSi(s) + 2 SiC(s) + 9/2 H2(g)", "electronic energy, and free energy at 200, 300 and 400 °C with each gas at 1 bar, in eV": {"rev-vdW-DF2": [-1.85, -4.07, -4.39, -4.71], "r²SCAN+rVV10": [-1.9, -4.12, -4.44, -4.76], "optB88-vdW": [-1.97, -4.19, -4.51, -4.83], "RPBE": [-0.74, -2.96, -3.28, -3.61]}, "agreement": "The functionals agree on the sign at 300 °C, where they differ by up to 1.23 eV, or 30% of its mean size."}}, "decomposition_in_the_gas": {"method": "Single points in Gaussian bases in our DFT code, on PBE0-D3(BJ) structures, for the single steps that a search with the learned potential OrbMol-v2 found likeliest. Saddles have transition-state theory's rates, and bonds that break without one a ceiling, from rejoining at every collision. The rates are for 10 Pa of the vapour in 100 Pa of N2, and are forward ones alone, so less is lost where the products rejoin. Surfaces, chains and routes of several steps aren't counted, and can be far faster. Against 5 measured rates of silanes' and aluminium alkyls' eliminations at high pressure, the rates were off by a mean factor of 18.1 in ωB97M-V, 19.8 in PBE0-D3(BJ) and 86.0 in r²SCAN-D4. As free-energy barriers, in ωB97M-V, 8 differences between them of over 0.2 eV (0.68 on average) were 29% off, and 100% had the right sign. So ωB97M-V missed our pass mark (tenfold, with differences under 50% off and 85% right in sign). No transition metal's rate was checked, nor the slowing at low pressure. These rates aren't in the simulation.", "Co2(CO)8": {"fastest_at_400_°C": "Co(CO)4 → Co(CO)3 + CO", "doubts": ["Some of these results are doubtful; see the notes after them."], "log10 of a ceiling on the calculated channels' forward rate per second at 200, 300 and 400 °C": {"ωB97M-V": [3.9, 5.0, 5.7], "PBE0-D3(BJ)": [2.6, 4.2, 5.1], "r²SCAN-D4": [4.0, 2.8, 4.0], "ωB97M(2)": [-4.2, -0.1, 2.8], "CCSD(T)": [4.8, 3.4, 4.5]}, "note": "The rate also counts the bridged molecule's own channels, which fade as it splits, so it can fall with temperature.", "notes_on_the_results": {"doubts": ["ωB97M-V's energy of Co(CO)4 → Co(CO)3 + CO is 36 kJ/mol below CCSD(T)'s 147 (both electronic), so the main value is unsure.", "The energy of Co(CO)4 → Co(CO)3 + CO by ωB97M(2) lies 40 kJ/mol outside the other functionals' 111 to 160 (all electronic). Either side may be wrong."]}}, "SiH3N(CH3)2": {"fastest_at_400_°C": "SiH3N(CH3)2 → SiHN(CH3)2 + H2", "log10 of the calculated channels' forward rate per second at 200, 300 and 400 °C": {"ωB97M-V": [-14.8, -9.8, -6.3], "PBE0-D3(BJ)": [-13.4, -8.7, -5.3], "r²SCAN-D4": [-12.9, -8.3, -4.9], "ωB97M(2)": [-15.8, -10.6, -7.0], "CCSD(T)": [-15.0, -10.0, -6.5]}}}}, "simulated_growth": {"about": "Simulated every 25 °C. Growth is the metal's atoms a nm² in the last cycle, and counts from 0.15. It's unlimited, as in chemical vapour deposition, if it's over 30 or if a dose of the precursor by itself still deposits over a quarter as much after 200 to 1,900 s of it, on the shared steps, which lack any traps or routes that this cycle's add. That deposit may then still be changing, by tenfold or more. What one reactant deposits otherwise is named at about that share, and etching is a net loss of the metal. Such rates assume an endless supply of gas. Self-limited growth needn't be saturated, since the cycle may clear the residues that stop a reactant by itself. A window is where growth is self-limited, the metal's share of the deposit is within 9 at.% of the film's, the precursor doesn't go on depositing with its residues, and no foreign solid is named. One is named only if it's favoured at the end of every dose (in unlimited growth, of the precursor's), among the elements and the incomplete set of compounds, nearly all binary, that were calculated. The face also has to hold over one atom a nm² of each of its foreign elements, even if only in whole ligands, so a solid may be favoured within a window too. Of several, the one that gains most for each of its atoms is named, though another may be more stable. Where the cycles swing, and no solid passes that test in all of them, one that passes it in over half of them is named. All four functionals put every checked deposition from a halide, a carbonyl or RuO4 too far uphill, by about half of its enthalpy's mean size, so a lack of growth, or etching, may be false even where they agree.", "doubt": "Any metal from the precursor by itself grows at this compound face's rates, though it would soon cover the face, so such growth may be false. The precursor's carbon has no sink in the model's main runs, so any that stays shuts the face, and limits the growth by assumption. A lack of deposition by the precursor alone, or a window's upper end, is therefore no sign that it's stable. In the other limit, if its carbon can also become graphite with no barrier, which may be too easy, the precursor alone first goes on depositing at 225 °C in rev-vdW-DF2. Only bare C atoms and chains become graphite, so any other fragments can jam the face, and delay that by over 100 K. In rev-vdW-DF2 at 150 to 400 °C a dose converts or removes nearly all of the main solid in the one layer within reach, so with a deeper reach it might go on.", "rev-vdW-DF2": {"outcomes": {"50 to 75 °C": "no growth of CoSi2, with solid C favoured", "100 to 125 °C": "self-limited growth, off the film's composition, with solid C favoured", "150 to 200 °C": "self-limited growth, with solid C favoured; a dose converts or removes nearly all of the main solid within reach, so the amounts may depend on that assumed depth", "225 to 400 °C": "unlimited growth, with solid C favoured; a dose converts or removes nearly all of the main solid within reach, so the amounts may depend on that assumed depth", "425 to 650 °C": "unlimited growth, with solid C favoured"}, "°C": [100, 150, 200, 250, 300, 350, 400], "Co in a cycle": [0.52, 6.4, 24, 34, 43, 58, 78], "Si in a cycle": [0.52, 12, 48, 68, 86, 120, 160], "Co from the precursor alone, with no sink for its carbon": [0, 0.03, 0.13, 1.2, 5.4, 19, 58], "Co from the precursor alone, if its residues can form solids, and its carbon graphite, with no barrier": [0, 0.03, 0.13, 1.2, 5.4, 19, 58], "C left in broken ligands by its first dose": [0, 0, 0, 0, 0, 0, 0], "at_75_°C_where_the_cycles_give_no_growth": {"left_on_each_nm2": {"Co*": 4.9, "SiN(CH3)2*": 4.5, "Co(CO)*": 2.4, "CH3NCH*": 2.2}, "most_limiting_step": "CH3NCH2* → CH3NCH2(g), in the dose and purge of SiH3N(CH3)2. Its barrier on the bare face is 1.89 eV. Made ten times faster both ways, it raises the growth a few cycles later from 0.064 to 0.12, the most of 10 tried that pile up no residue. Over the last 20 of 200 more cycles the mean growth is 0.13 with that haste, and 0.066 without."}}, "r²SCAN+rVV10": {"outcomes": {"50 °C": "no growth of CoSi2, with solid Si3N4 favoured", "75 to 150 °C": "no growth of CoSi2, with solid C favoured", "175 °C": "self-limited growth, off the film's composition, with solid C favoured", "200 to 275 °C": "self-limited growth, with solid C favoured; a dose converts or removes nearly all of the main solid within reach, so the amounts may depend on that assumed depth", "300 to 375 °C": "unlimited growth, with solid C favoured; a dose converts or removes nearly all of the main solid within reach, so the amounts may depend on that assumed depth", "400 to 650 °C": "unlimited growth, with solid C favoured"}, "°C": [100, 150, 200, 250, 300, 350, 400], "Co in a cycle": [0.0093, 0.12, 5.7, 16, 36, 44, 67], "Si in a cycle": [0, 0.029, 8.8, 32, 72, 88, 130], "Co from the precursor alone, with no sink for its carbon": [0.0096, 0.12, 0.82, 2.6, 7.8, 24, 71], "Co from the precursor alone, if its residues can form solids, and its carbon graphite, with no barrier": [0.0096, 0.12, 0.82, 2.6, 7.8, 24, 71], "still_changing_in_the_last_cycle": "200 to 225 °C", "earlier_cycles_that_did_grow_where_the_last_doesn't,_if_ten_or_more": {"150 °C": 55}, "where_the_layer_swings_from_cycle_to_cycle_so_that_the_last_ones'_mean_is_given": "250 °C", "C left in broken ligands by its first dose": [0, 0, 0, 0, 0, 0, 0], "at_150_°C_where_the_cycles_give_no_growth": {"left_on_each_nm2": {"Co(CO)*": 5.6, "Co*": 5.0, "SiN(CH3)2*": 4.5}, "most_limiting_step": "Co(CO)4(g) → Co(CO)4*, in the dose and purge of Co2(CO)8. Its barrier on the bare face is 0.00 eV. Made ten times faster both ways, it raises the growth a few cycles later from 0.12 to 0.25, the most of 12 tried that pile up no residue. Over the last 20 of 200 more cycles the mean growth is 0.24 with that haste, and 0.12 without."}}, "optB88-vdW": {"outcomes": {"50 to 75 °C": "no growth of CoSi2, with solid C favoured", "100 to 125 °C": "self-limited growth, off the film's composition, with solid C favoured", "150 to 200 °C": "self-limited growth, with solid C favoured; a dose converts or removes nearly all of the main solid within reach, so the amounts may depend on that assumed depth", "225 to 350 °C": "unlimited growth, with solid C favoured; a dose converts or removes nearly all of the main solid within reach, so the amounts may depend on that assumed depth", "375 to 650 °C": "unlimited growth, with solid C favoured"}, "°C": [100, 150, 200, 250, 300, 350, 400], "Co in a cycle": [0.24, 5.6, 27, 55, 64, 99, 210], "Si in a cycle": [0.24, 8.3, 55, 110, 130, 200, 420], "Co from the precursor alone, with no sink for its carbon": [0.0088, 0.044, 0.67, 5.1, 21, 75, 240], "Co from the precursor alone, if its residues can form solids, and its carbon graphite, with no barrier": [0.0088, 0.044, 0.67, 5.1, 21, 75, 240], "C left in broken ligands by its first dose": [0, 0, 0, 0, 0, 0, 0], "at_75_°C_where_the_cycles_give_no_growth": {"left_on_each_nm2": {"Co*": 5.0, "Co(CO)*": 4.5, "SiN(CH3)2*": 4.5, "N(CH3)2*": 0.91}, "most_limiting_step": "The face is still slowly filling with C, of which the doses remove less than they bring."}}, "RPBE": {"outcomes": {"50 to 75 °C": "no growth of CoSi2", "100 to 200 °C": "no growth of CoSi2, with solid C favoured", "225 to 350 °C": "self-limited growth, off the film's composition, with solid C favoured", "375 to 650 °C": "unlimited growth, with solid C favoured"}, "°C": [100, 150, 200, 250, 300, 350, 400], "Co in a cycle": [0.015, 0.019, 0.025, 0.34, 0.83, 1.1, 0.81], "Si in a cycle": [0, 0, 0.018, 0.34, 0.83, 1.1, 1.6], "Co from the precursor alone, with no sink for its carbon": [0.015, 0.019, 0.024, 0.03, 0.042, 0.12, 0.61], "Co from the precursor alone, if its residues can form solids, and its carbon graphite, with no barrier": [0.015, 0.019, 0.024, 0.03, 0.042, 0.12, 0.61], "still_changing_in_the_last_cycle": "100 and 350 to 600 °C", "earlier_cycles_that_did_grow_where_the_last_doesn't,_if_ten_or_more": {"100 °C": 33, "125 °C": 15}, "C left in broken ligands by its first dose": [0, 0, 0, 0, 0, 0, 0], "at_200_°C_where_the_cycles_give_no_growth": {"left_on_each_nm2": {"Co(CO)*": 5.6, "Co*": 5.0, "SiN(CH3)2*": 4.5}, "most_limiting_step": "Co(CO)4(g) → Co(CO)4*, in the dose and purge of Co2(CO)8. Its barrier on the bare face is 0.00 eV. Made ten times faster both ways, it raises the growth a few cycles later from 0.025 to 0.061, the most of 13 tried that pile up no residue. Over the last 20 of 200 more cycles the mean growth is 0.06 with that haste, and 0.025 without."}}, "rev-vdW-DF2, if every adsorbate crowds every other": {"50 to 100 °C": "no growth of CoSi2", "125 to 175 °C": "no growth of CoSi2, with solid C favoured", "200 to 250 °C": "unlimited growth, off the film's composition, with solid C favoured", "275 to 650 °C": "unlimited growth, off the film's composition"}}, "one_simulated_cycle": {"about": "Cycle 100 of rev-vdW-DF2's simulation at 150 °C, on each nm². Only the largest amounts are given.", "doses": [{"dose": "Co2(CO)8", "gases_given_off_less_taken_up": {"CO(g)": 25, "Co(CO)4(g)": -6.4, "CH3NCH2(g)": 0.25, "HCN(g)": 0.14, "C2H2(g)": 0.11, "H2(g)": 0.053}, "left_after_its_purge": {"Co*": 5.0, "SiN(CH3)2*": 4.3, "CH3NCH*": 2.6, "C2H2*": 1.6, "CH2*": 1.1, "Co(CO)*": 0.53}, "change_in_solids": {"CoSi(s)": 8.7, "CoSi2(s)": -4.3}}, {"dose": "SiH3N(CH3)2", "gases_given_off_less_taken_up": {"H2(g)": 23, "SiH3N(CH3)2(g)": -12, "CH3NCH2(g)": 11, "CO(g)": 0.53, "HCN(g)": 0.089, "C2H2(g)": 0.0054}, "left_after_its_purge": {"SiN(CH3)2*": 4.3, "Co*": 3.5, "CH3NCH*": 2.9, "C2H2*": 1.6, "CH2*": 1.2, "N*": 0.27}, "change_in_solids": {"CoSi2(s)": 9.4, "CoSi(s)": -7.3}}]}, "simulated_window_up_to_400_°C": {"rev-vdW-DF2": "none", "r²SCAN+rVV10": "none", "optB88-vdW": "none", "RPBE": "none", "agreement": "No functional has one.", "rev-vdW-DF2, if every adsorbate crowds every other": "none", "self-limited growth, without the window's other conditions": {"rev-vdW-DF2": "100 to 200 °C", "r²SCAN+rVV10": "175 to 275 °C", "optB88-vdW": "100 to 200 °C", "RPBE": "225 to 350 °C"}}}